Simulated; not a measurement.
{"formula": "Ba2Cu2P2Te2O13", "space_group": "C2/c", "property": "band gap and magnetic moments under pressure", "method": {"name": "r²SCAN, from cells of slightly less and more volume with the shape and atoms relaxed, at 0 K", "program": "dft", "known_error": "In our tests of r²SCAN on nine mostly stiff crystals without moments, the gap's dE/d ln V was on average 1.0 eV from the measured one and its dE/dP 7 meV per GPa, though a soft crystal's error per GPa can be many times that, and those tests say nothing of a magnet's slopes."}, "notes": ["The slopes leave out spin–orbit coupling, which can change them.", "The remaining notes are on the crystal's structure and ground state.", "r²SCAN can choose the wrong magnetic order, or give one to a crystal that really has none."], "caution": "Some of these results are doubtful; see the notes after them.", "values": {"gap_slope_with_pressure_meV_per_GPa": -0.2, "gap_slope_with_log_volume_eV": 0.01, "least_direct_gap_slope_with_log_volume_eV": -1.17, "log_moment_slope_with_log_volume": 0.07, "hydrostatic_bulk_modulus_GPa": 53.9}, "structure": {"cell": {"a": 17.657, "b": 7.375, "c": 9.192, "beta": 99.95}, "sites": [["Ba", "8f", 0.1439, 0.1304, 0.6069], ["Cu", "4c", 0.25, 0.25, 0], ["Cu", "4e", 0, 0.1923, 0.25], ["P", "8f", 0.1637, 0.3325, 0.2676], ["Te", "8f", 0.0587, 0.3459, 0.9293], ["O", "4e", 0, 0.7821, 0.25], ["O", "8f", 0.0001, 0.2074, 0.46], ["O", "8f", 0.1109, 0.1679, 0.2879], ["O", "8f", 0.1155, 0.4705, 0.1627], ["O", "8f", 0.1413, 0.1878, 0.9297], ["O", "8f", 0.1962, 0.4131, 0.4177], ["O", "8f", 0.2316, 0.2573, 0.1993]], "relaxed_in": "r²SCAN", "starting_structure": "a measured one from the Crystallography Open Database"}, "ground_state": {"method": "r²SCAN", "program": "dft", "energy_above_hull_meV_per_atom": 0, "band_gap_eV": 1.68, "band_gap_with_spin_orbit_eV": 1.67, "magnetic_order": "ferrimagnetic"}, "notes_on_the_results": {"notes": ["With 2% less and more volume (steps of 0.02 in ln V), and the shape and atoms relaxed, in the same magnetic order, the pressure changes by +1.18 and −0.97 GPa, which is a bulk modulus of 53.9 GPa. Each 1% of volume changes a by 0.07%, b by 0.74% and c by 0.16%, and the angles too.", "The r²SCAN gap changes by −2 meV when squeezed and by −1 meV when stretched, so dE/d ln V is 0.01 eV and dE/dP is −0.2 meV per GPa. The two sides differ, so that slope is rough.", "The least direct gap changes by +23 meV when squeezed and by −24 meV when stretched, so its dE/d ln V is −1.17 eV and its dE/dP is 21.6 meV per GPa.", "The integral of the spin density's size, which is 0.10 μB per atom, changes by −0.14% when squeezed and by +0.13% when stretched, so d ln m/d ln V is 0.07.", "A slope of under 1 eV in the volume is within the method's error, so even its sign is unsure.", "The remaining notes are on the crystal's structure and ground state.", "Its opposed Cu moments are equal, as in an antiferromagnet, and it counts as ferrimagnetic only because no symmetry relates their sites.", "Without a U, the gap in r²SCAN of a compound with moments on an open d shell can be several times too narrow."]}, "run_times": {"this_property": ["r²SCAN relaxation in a fixed cell, 9 runs (42 atoms, 64 k-points, spin-polarised): from 98 s (5 steps) to 4.4 min (8 steps) on 16 vCPUs (AMD EPYC), summing to 29 min.", "r²SCAN single point with band energies, 3 runs (42 atoms, 64 k-points, bands at 27 k-points, spin-polarised): 58 to 64 s each on 16 vCPUs (AMD EPYC), summing to 3.1 min.", "Together these used 8.5 vCPU-hours."]}}